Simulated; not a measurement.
{"formula": "Ca2Ag2BiSb", "space_group": "Pm", "property": "electric field gradients and quadrupole couplings", "method": {"name": "r²SCAN+rVV10", "program": "dft", "known_error": "In our tests on 74 crystals, 83 quadrupole couplings of various elements lay typically 10% from the measured ones, and within 25% four times in five, though small ones can be far off."}, "notes": ["The gradients are for atoms at rest. Vzz is the tensor's principal value of largest size. A coupling is the size of eQVzz/h, for the isotope's tabulated quadrupole moment Q (Stone, IAEA, INDC(NDS)-0833, 2021, and for Bi arXiv:2503.19488). A site's number counts its element's sites in the structure's order. The gradients are calculated with harder PAW data than usual, which can change the gradients at elements other than Bi by about a tenth.", "Spin–orbit coupling is left out, which can move the gradients at and beside Bi and Sb. In our tests it moved some heavy elements' by next to nothing, and Bi's in Bi₂Se₃ by over half."], "caution": "Some of these results are doubtful; see the notes after them.", "structure": {"cell": {"a": 11.813, "b": 4.823, "c": 11.813, "beta": 109.46}, "sites": [["Ca", "1a", 0, 0, 0], ["Ca", "1a", 0.2461, 0, 0.7433], ["Ca", "1a", 0.4956, 0, 0.4958], ["Ca", "1a", 0.7438, 0, 0.2469], ["Ca", "1b", 0.1212, 0.5, 0.3713], ["Ca", "1b", 0.3733, 0.5, 0.1211], ["Ca", "1b", 0.6187, 0.5, 0.8687], ["Ca", "1b", 0.8722, 0.5, 0.6248], ["Ag", "1a", 0.0015, 0, 0.7524], ["Ag", "1a", 0.2491, 0, 0.4944], ["Ag", "1a", 0.4952, 0, 0.2498], ["Ag", "1a", 0.7467, 0, 0.9963], ["Ag", "1b", 0.1273, 0.5, 0.1229], ["Ag", "1b", 0.3659, 0.5, 0.8663], ["Ag", "1b", 0.6173, 0.5, 0.6166], ["Ag", "1b", 0.8667, 0.5, 0.3727], ["Bi", "1a", 0.4951, 0, 0.9955], ["Bi", "1a", 0.7463, 0, 0.7459], ["Bi", "1a", 0.9963, 0, 0.4974], ["Bi", "1b", 0.8723, 0.5, 0.1222], ["Sb", "1a", 0.2475, 0, 0.2468], ["Sb", "1b", 0.1222, 0.5, 0.8729], ["Sb", "1b", 0.3704, 0.5, 0.6196], ["Sb", "1b", 0.62, 0.5, 0.3712]], "relaxed_in": "r²SCAN+rVV10", "starting_structure": "a calculated one from the Open Quantum Materials Database"}, "values": {"sites": {"Ca1": {"Vzz_1e21_V_per_m2": 0.05, "asymmetry": 0.24, "isotope": "43Ca", "quadrupole_coupling_size_MHz": 0.045, "highest_NQR_line_MHz": 0.01}, "Ca2": {"Vzz_1e21_V_per_m2": -0.04, "asymmetry": 0.43, "isotope": "43Ca", "quadrupole_coupling_size_MHz": 0.044, "highest_NQR_line_MHz": 0.009}, "Ca3": {"Vzz_1e21_V_per_m2": 0.04}, "Ca4": {"Vzz_1e21_V_per_m2": 0.08, "asymmetry": 0.43, "isotope": "43Ca", "quadrupole_coupling_size_MHz": 0.084, "highest_NQR_line_MHz": 0.018}, "Ca5": {"Vzz_1e21_V_per_m2": -0.09, "asymmetry": 0.09, "isotope": "43Ca", "quadrupole_coupling_size_MHz": 0.093, "highest_NQR_line_MHz": 0.02}, "Ca6": {"Vzz_1e21_V_per_m2": -0.09, "asymmetry": 0.44, "isotope": "43Ca", "quadrupole_coupling_size_MHz": 0.091, "highest_NQR_line_MHz": 0.019}, "Ca7": {"Vzz_1e21_V_per_m2": -0.04, "asymmetry": 0.98, "isotope": "43Ca", "quadrupole_coupling_size_MHz": 0.04, "highest_NQR_line_MHz": 0.008}, "Ca8": {"Vzz_1e21_V_per_m2": 0.04, "asymmetry": 0.71, "isotope": "43Ca", "quadrupole_coupling_size_MHz": 0.042, "highest_NQR_line_MHz": 0.009}, "Ag1": {"Vzz_1e21_V_per_m2": 1.9, "asymmetry": 0.9}, "Ag2": {"Vzz_1e21_V_per_m2": 1.55, "asymmetry": 0.39}, "Ag3": {"Vzz_1e21_V_per_m2": 1.84, "asymmetry": 0.34}, "Ag4": {"Vzz_1e21_V_per_m2": 0.31, "asymmetry": 0.48}, "Ag5": {"Vzz_1e21_V_per_m2": 1.8, "asymmetry": 0.07}, "Ag6": {"Vzz_1e21_V_per_m2": -1.91, "asymmetry": 0.84}, "Ag7": {"Vzz_1e21_V_per_m2": 1.69, "asymmetry": 0.9}, "Ag8": {"Vzz_1e21_V_per_m2": -1.66, "asymmetry": 0.04}, "Bi1": {"Vzz_1e21_V_per_m2": 1.51, "asymmetry": 0.13, "Vzz_axis": "at 71° to its shortest bond (to Ag)", "isotope": "209Bi", "quadrupole_coupling_size_MHz": 15.4, "highest_NQR_line_MHz": 2.57}, "Bi2": {"Vzz_1e21_V_per_m2": 2.82, "asymmetry": 0.62, "Vzz_axis": "at 61° to its shortest bond (to Ag)", "isotope": "209Bi", "quadrupole_coupling_size_MHz": 28.8, "highest_NQR_line_MHz": 4.65}, "Bi3": {"Vzz_1e21_V_per_m2": 1.22, "asymmetry": 0.37, "Vzz_axis": "at 84° to its shortest bond (to Ag)", "isotope": "209Bi", "quadrupole_coupling_size_MHz": 12.4, "highest_NQR_line_MHz": 2.05}, "Bi4": {"Vzz_1e21_V_per_m2": -1.41, "asymmetry": 0.92, "Vzz_axis": "along b", "isotope": "209Bi", "quadrupole_coupling_size_MHz": 14.4, "highest_NQR_line_MHz": 2.23}, "Sb1": {"Vzz_1e21_V_per_m2": -1.01, "asymmetry": 0.56, "isotope": "121Sb", "quadrupole_coupling_size_MHz": 13.2, "highest_NQR_line_MHz": 3.76}, "Sb2": {"Vzz_1e21_V_per_m2": -0.8, "asymmetry": 0.22, "isotope": "121Sb", "quadrupole_coupling_size_MHz": 10.5, "highest_NQR_line_MHz": 3.11}, "Sb3": {"Vzz_1e21_V_per_m2": -0.42, "asymmetry": 0.1, "isotope": "121Sb", "quadrupole_coupling_size_MHz": 5.46, "highest_NQR_line_MHz": 1.63}, "Sb4": {"Vzz_1e21_V_per_m2": -0.66, "asymmetry": 0.15, "isotope": "121Sb", "quadrupole_coupling_size_MHz": 8.71, "highest_NQR_line_MHz": 2.6}}}, "ground_state": {"method": "r²SCAN+rVV10", "program": "dft", "energy_above_hull_meV_per_atom": 51, "magnetic_order": "none"}, "notes_on_the_results": {"notes": ["At Bi3, a coarser mesh of k-points changes the gradient by 6%.", "By Löwdin's projections, Bi1's p orbital along the axis of Vzz holds 1.36 electrons, and the two across it 1.37 each on average; Bi2's p orbital along the axis of Vzz holds 1.36 electrons, and the two across it 1.37 each on average; Bi4's p orbital along the axis of Vzz holds 1.37 electrons, and the two across it 1.36 each on average. These counts move charge from anions to cations, so they compare only between sites with like neighbours, and to about 0.03 electron. In our tests an imbalance of under 0.2 electron followed the gradient poorly.", "At Ca1, Ca2, Ca3, Ca4, Ca5, Ca6, Ca7, Ca8, Ag1, Ag2, Ag3, Ag4, Ag5, Ag6, Ag7, Ag8, Sb1, Sb2, Sb3 and Sb4, a coarser mesh of k-points may change the gradient by up to a quarter, or by 0.04 × 10²¹ V/m² where it is small.", "At Ca3 the asymmetry comes out as 0.87, and 43Ca's coupling and highest NQR line as 0.035 and 0.007 MHz. Only Vzz is given as a value, and it shows only that the gradient is near zero, since in a metal so small a one may be mostly the k-mesh's noise.", "Where the asymmetry is near 1, Vzz's sign and axis say little.", "The remaining notes are on the crystal's structure and ground state.", "The ground state's bands, in r²SCAN+rVV10, touch or overlap only slightly, and that functional can close a real gap.", "Spin–orbit coupling takes the ground state's density of states at the Fermi level from 0.00 to 0.02 per eV per atom."]}, "run_times": {"this_property": ["r²SCAN+rVV10 single point with electric field gradients, 2 runs (24 atoms, 800 eV cutoff): 3.2 min (144 k-points) and 14 min (330 k-points) on 16 vCPUs (AMD EPYC).", "r²SCAN+rVV10 single point (24 atoms, 144 k-points): 64 s on 16 vCPUs (AMD EPYC).", "Together these used 5.0 vCPU-hours."]}}